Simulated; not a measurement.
{"formula": "Mn2HfTe4", "space_group": "C2/m", "property": "band gap and magnetic moments under pressure", "method": {"name": "r²SCAN+rVV10, from cells of slightly less and more volume with the shape and atoms relaxed, at 0 K", "program": "dft", "known_error": "In our tests of r²SCAN on nine mostly stiff crystals without moments, the gap's dE/d ln V was on average 1.0 eV from the measured one and its dE/dP 7 meV per GPa, though a soft crystal's error per GPa can be many times that, and those tests say nothing of a magnet's slopes."}, "notes": ["The remaining notes are on the crystal's structure and ground state.", "r²SCAN+rVV10 can choose the wrong magnetic order, or give one to a crystal that really has none."], "caution": "Some of these results are doubtful; see the notes after them.", "structure": {"cell": {"a": 14.622, "b": 4.045, "c": 7.173, "beta": 117.59}, "sites": [["Mn", "4i", 0.2598, 0, 0.3059], ["Hf", "2a", 0, 0, 0], ["Te", "4i", 0.1124, 0, 0.4475], ["Te", "4i", 0.3654, 0, 0.0301]], "relaxed_in": "r²SCAN+rVV10", "starting_structure": "a calculated one from the Alexandria database"}, "values": {"gap_slope_with_pressure_meV_per_GPa": null, "gap_slope_with_log_volume_eV": null, "least_direct_gap_slope_with_log_volume_eV": null, "log_moment_slope_with_log_volume": 0.2, "hydrostatic_bulk_modulus_GPa": 46.3}, "ground_state": {"method": "r²SCAN+rVV10", "program": "dft", "energy_above_hull_meV_per_atom": 57, "band_gap_eV": 0.12, "band_gap_with_spin_orbit_eV": 0.0, "magnetic_order": "antiferromagnetic"}, "notes_on_the_results": {"notes": ["With 1% less and more volume (steps of 0.01 in ln V), and the shape and atoms relaxed, in the same magnetic order, the pressure changes by +0.47 and −0.45 GPa, which is a bulk modulus of 46.3 GPa. Each 1% of volume changes a by 0.31%, b by 0.36% and c by 0.38%, and the angles too.", "The r²SCAN+rVV10 gap changes by −15 meV when squeezed and by +21 meV when stretched. Those make no single slope. The squeezed side alone gives a dE/d ln V of 1.46 eV and the stretched side 2.09, and neither counts as a result.", "The least direct gap changes by −13 meV when squeezed and by +18 meV when stretched. Those make no single slope. The squeezed side alone gives a dE/d ln V of 1.31 eV and the stretched side 1.80, and neither counts as a result.", "The integral of the spin density's size, which is 1.35 μB per atom, changes by −0.21% when squeezed and by +0.20% when stretched, so d ln m/d ln V is 0.20.", "Spin–orbit coupling closes the gap in r²SCAN+rVV10, so these values, which leave it out, may be far off.", "The remaining notes are on the crystal's structure and ground state.", "Calculated moments can open a gap as narrow as this crystal's in one that is really a metal, as r²SCAN's do in TaSe₂, though a real gap may also be wider."]}, "run_times": {"this_property": ["r²SCAN+rVV10 relaxation in a fixed cell, 9 runs (7 atoms, 243 k-points, spin-polarised): from 14 s (1 step) to 52 s (5 steps) on 16 vCPUs, summing to 5.5 min.", "r²SCAN+rVV10 single point with band energies, 3 runs (7 atoms, 243 k-points, bands at 205 k-points, spin-polarised): 17 to 34 s each on 16 vCPUs (AMD EPYC), summing to 69 s.", "Together these used 1.8 vCPU-hours."]}}